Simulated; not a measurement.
{"formula": "Ti4Cu2O", "space_group": "Fd-3m", "property": "phonon spectrum", "method": {"name": "harmonic phonons by finite displacements in r²SCAN", "program": "The DFT code for the forces and phonopy 4.13 for the interpolation, with our own scripts for the force constants and sums", "known_error": "In our tests on crystals that r²SCAN makes magnetic metals, the highest optical frequency at Γ, without any longitudinal shift, was typically 4% from the measured one and at worst 19% (12 crystals), but it gave a stable ferromagnet (hcp Co) a large imaginary mode in two programs."}, "notes": ["Those differ slightly, which adds to the error of any difference between the runs, and can by itself fail a check.", "The force constants are from frozen waves at 3 distinct wavevectors, on a superlattice that is at least 16 Å across.", "The electrons are smeared by 0.15 eV, which weakens any anomaly that comes from the Fermi surface.", "The sums over the modes are given whether or not the crystal survives to each temperature, and leave out anharmonicity, thermal expansion, the electrons' part and the spins' part.", "The k-points can move a metal's low modes far: in our tests a denser mesh raised one by half in one metal, and made a large imaginary one real in another.", "The spectrum is that of this magnetic state, and weak moments that the real metal lacks could hide an instability.", "An instability that the Fermi surface causes between the calculated wavevectors could be missed, as could a weak one to a uniform strain.", "The Debye temperature is that of a Debye spectrum with the same mean frequency, and can lie far from the usual one, which rests on the sound waves.", "The dispersion's lines are in the reciprocal axes of the conventional cell, and run from Γ up to the wave that doubles the primitive cell. A point with * is interpolated, which is least sure for the lowest branches, and can make a real mode imaginary.", "The remaining notes are on the crystal's structure and ground state.", "r²SCAN can give a metal moments that are too large, or that the real one lacks, and can choose the wrong order."], "caution": "The crystal's structure or ground state is in some doubt; see the notes after the results.", "structure": {"origin_choice": 2, "cell": {"a": 11.39}, "sites": [["Ti", "16c", 0, 0, 0], ["Ti", "48f", 0.4417, 0.125, 0.125], ["Cu", "32e", 0.2089, 0.2089, 0.2089], ["O", "16d", 0.5, 0.5, 0.5]], "relaxed_in": "r²SCAN", "starting_structure": "a measured one from the Crystallography Open Database"}, "values": {"has_imaginary_modes": false, "highest_frequency_cm-1": 460, "optical_frequencies_at_gamma_cm-1": [123, 123, 123, 123, 123, 128, 128, 128, 144, 144, 144, 161, 168, 168, 168, 170, 170, 170, 170, 170, 179, 186, 186, 186, 187, 187, 195, 195, 195, 202, 202, 217, 217, 217, 222, 222, 222, 227, 227, 227, 234, 234, 234, 240, 248, 248, 248, 254, 254, 254, 258, 258, 258, 260, 270, 270, 270, 272, 272, 275, 275, 275, 314, 314, 314, 338, 338, 338, 344, 439, 439, 439, 442, 442, 442, 452, 452, 458, 460, 460, 460], "frequencies_at_zone_boundary_cm-1": {"X": [82, 82, 100, 100, 119, 119, 125, 125, 126, 126, 144, 144, 145, 145, 165, 165, 167, 167, 169, 169, 173, 173, 173, 173, 184, 184, 186, 186, 186, 186, 198, 198, 201, 201, 205, 205, 216, 216, 217, 217, 222, 222, 238, 238, 243, 243, 244, 244, 249, 249, 251, 251, 255, 255, 263, 263, 266, 266, 270, 270, 272, 272, 280, 280, 281, 281, 328, 328, 338, 338, 341, 341, 441, 441, 446, 446, 449, 449, 449, 449, 456, 456, 458, 458], "L": [86, 86, 94, 94, 119, 119, 125, 126, 126, 126, 139, 146, 147, 148, 148, 160, 160, 162, 163, 163, 169, 175, 175, 181, 181, 186, 190, 190, 192, 194, 196, 196, 206, 206, 206, 209, 215, 215, 216, 216, 223, 230, 238, 238, 238, 238, 244, 244, 244, 252, 252, 252, 258, 259, 262, 262, 263, 263, 264, 264, 272, 272, 278, 278, 278, 311, 320, 320, 338, 338, 339, 343, 441, 441, 442, 444, 449, 449, 449, 449, 455, 458, 458, 459]}, "dispersion_cm-1": {"(ζ, 0, 0)": {"ζ = 0": [0, 0, 0, 123, 123, 123, 123, 123, 128, 128, 128, 144, 144, 144, 161, 168, 168, 168, 170, 170, 170, 170, 170, 179, 186, 186, 186, 187, 187, 195, 195, 195, 202, 202, 217, 217, 217, 222, 222, 222, 227, 227, 227, 234, 234, 234, 240, 248, 248, 248, 254, 254, 254, 258, 258, 258, 260, 270, 270, 270, 272, 272, 275, 275, 275, 314, 314, 314, 338, 338, 338, 344, 439, 439, 439, 442, 442, 442, 452, 452, 458, 460, 460, 460], "ζ = 1/2*": [51, 51, 98, 114, 114, 122, 123, 124, 124, 126, 127, 144, 144, 149, 159, 162, 166, 167, 167, 171, 172, 172, 173, 175, 175, 180, 185, 185, 196, 198, 200, 202, 204, 204, 208, 208, 212, 216, 216, 223, 225, 225, 235, 235, 238, 238, 246, 248, 248, 254, 254, 256, 256, 257, 258, 259, 259, 266, 266, 266, 269, 272, 277, 278, 278, 304, 321, 321, 338, 338, 339, 343, 440, 440, 441, 444, 444, 444, 451, 452, 458, 458, 458, 459], "ζ = 1": [82, 82, 100, 100, 119, 119, 125, 125, 126, 126, 144, 144, 145, 145, 165, 165, 167, 167, 169, 169, 173, 173, 173, 173, 184, 184, 186, 186, 186, 186, 198, 198, 201, 201, 205, 205, 216, 216, 217, 217, 222, 222, 238, 238, 243, 243, 244, 244, 249, 249, 251, 251, 255, 255, 263, 263, 266, 266, 270, 270, 272, 272, 280, 280, 281, 281, 328, 328, 338, 338, 341, 341, 441, 441, 446, 446, 449, 449, 449, 449, 456, 456, 458, 458]}, "(ζ, ζ, 0)": {"ζ = 0": [0, 0, 0, 123, 123, 123, 123, 123, 128, 128, 128, 144, 144, 144, 161, 168, 168, 168, 170, 170, 170, 170, 170, 179, 186, 186, 186, 187, 187, 195, 195, 195, 202, 202, 217, 217, 217, 222, 222, 222, 227, 227, 227, 234, 234, 234, 240, 248, 248, 248, 254, 254, 254, 258, 258, 258, 260, 270, 270, 270, 272, 272, 275, 275, 275, 314, 314, 314, 338, 338, 338, 344, 439, 439, 439, 442, 442, 442, 452, 452, 458, 460, 460, 460], "ζ = 1/2*": [68, 79, 105, 112, 113, 118, 121, 125, 125, 125, 131, 141, 147, 152, 155, 157, 162, 166, 167, 168, 174, 175, 175, 179, 179, 180, 188, 188, 190, 193, 194, 201, 202, 204, 209, 210, 212, 214, 218, 223, 224, 232, 233, 234, 235, 240, 241, 245, 249, 250, 251, 252, 257, 260, 261, 261, 261, 267, 268, 268, 270, 271, 277, 278, 278, 304, 320, 324, 338, 338, 340, 343, 441, 442, 443, 444, 444, 448, 449, 451, 456, 457, 458, 459], "ζ = 1": [82, 82, 100, 100, 119, 119, 125, 125, 126, 126, 144, 144, 145, 145, 165, 165, 167, 167, 169, 169, 173, 173, 173, 173, 184, 184, 186, 186, 186, 186, 198, 198, 201, 201, 205, 205, 216, 216, 217, 217, 222, 222, 238, 238, 243, 243, 244, 244, 249, 249, 251, 251, 255, 255, 263, 263, 266, 266, 270, 270, 272, 272, 280, 280, 281, 281, 328, 328, 338, 338, 341, 341, 441, 441, 446, 446, 449, 449, 449, 449, 456, 456, 458, 458]}, "(ζ, ζ, ζ)": {"ζ = 0": [0, 0, 0, 123, 123, 123, 123, 123, 128, 128, 128, 144, 144, 144, 161, 168, 168, 168, 170, 170, 170, 170, 170, 179, 186, 186, 186, 187, 187, 195, 195, 195, 202, 202, 217, 217, 217, 222, 222, 222, 227, 227, 227, 234, 234, 234, 240, 248, 248, 248, 254, 254, 254, 258, 258, 258, 260, 270, 270, 270, 272, 272, 275, 275, 275, 314, 314, 314, 338, 338, 338, 344, 439, 439, 439, 442, 442, 442, 452, 452, 458, 460, 460, 460], "ζ = 1/4*": [49, 49, 81, 115, 115, 121, 121, 126, 126, 127, 128, 144, 146, 146, 159, 163, 163, 165, 169, 169, 171, 173, 173, 177, 177, 178, 190, 190, 191, 194, 198, 198, 206, 206, 210, 212, 212, 219, 219, 219, 228, 229, 229, 231, 237, 237, 245, 249, 250, 250, 253, 253, 253, 257, 261, 262, 262, 264, 264, 268, 270, 270, 276, 278, 278, 312, 317, 317, 338, 338, 339, 343, 440, 440, 441, 442, 444, 444, 452, 452, 457, 459, 459, 459], "ζ = 1/2": [86, 86, 94, 94, 119, 119, 125, 126, 126, 126, 139, 146, 147, 148, 148, 160, 160, 162, 163, 163, 169, 175, 175, 181, 181, 186, 190, 190, 192, 194, 196, 196, 206, 206, 206, 209, 215, 215, 216, 216, 223, 230, 238, 238, 238, 238, 244, 244, 244, 252, 252, 252, 258, 259, 262, 262, 263, 263, 264, 264, 272, 272, 278, 278, 278, 311, 320, 320, 338, 338, 339, 343, 441, 441, 442, 444, 449, 449, 449, 449, 455, 458, 458, 459]}}, "density_of_states": {"bin_width_cm-1": 25, "percent_of_modes": [0, 0, 1, 2, 7, 7, 11, 11, 11, 11, 15, 4, 2, 6, 0, 0, 0, 8, 6]}, "mean_frequency_cm-1": 245, "mean_frequency_by_element_cm-1": {"Ti": 235, "Cu": 175, "O": 426}, "debye_temperature_of_the_mean_frequency_K": 471, "widest_gap_cm-1": 95, "branch_groups": [{"branches": 68, "range_cm-1": [0, 328], "kinetic_energy_percent": {"Ti": 64, "Cu": 34}}, {"branches": 4, "range_cm-1": [338, 344], "kinetic_energy_percent": {"Ti": 80, "Cu": 20}}, {"branches": 12, "range_cm-1": [439, 460], "kinetic_energy_percent": {"O": 90}}], "zero_point_energy_meV_per_atom": 45.6, "vibrational_free_energy_meV_per_atom": {"50 K": 46, "100 K": 44, "200 K": 32, "298 K": 11, "600 K": -93, "1000 K": -291}, "vibrational_entropy_J_per_K_mol_atoms": {"50 K": 1.0, "100 K": 5.7, "200 K": 16.3, "298 K": 24.5, "600 K": 40.8, "1000 K": 53.3}, "isochoric_heat_capacity_J_per_K_mol_atoms": {"50 K": 3.1, "100 K": 11.0, "200 K": 19.1, "298 K": 21.9, "600 K": 24.1, "1000 K": 24.6}, "isochoric_specific_heat_at_298_K_J_per_g_K": 0.459, "mean_on_site_force_constant_N_per_m": {"Ti": 170, "Cu": 126, "O": 176}, "rms_displacement_along_one_axis_at_298_K_Å": {"Ti": 0.066, "Cu": 0.074, "O": 0.067}, "rms_displacement_along_one_axis_at_0_K_Å": {"Ti": 0.041, "Cu": 0.041, "O": 0.052}}, "ground_state": {"method": "r²SCAN", "program": "dft", "energy_above_hull_meV_per_atom": 0, "magnetic_order": "ferromagnetic", "kind_of_order_is_decided_in_this_method": false}, "notes_on_the_results": {"notes": ["The zone's boundary is listed only where a wave doubles the cell. The softest mode there has 64% of its kinetic energy on Cu and 35% on Ti. Cu moves furthest.", "The forces are those of its calculated ferromagnetic order at 0 K.", "The remaining notes are on the crystal's structure and ground state.", "The magnetic order is undecided, since the lowest states are too close to rank with confidence."]}, "run_times": {"this_property": ["r²SCAN single point, 9 runs (28 atoms, 6×6×6 k-mesh, spin-polarised): 28 s to 6.3 min each on 16 vCPUs (AMD EPYC), summing to 42 min.", "r²SCAN single point, 17 runs (56 atoms, 108 k-points, spin-polarised): 83 min to 1.9 h each on 16 vCPUs (AMD EPYC), summing to 28 h.", "phonopy, phonon spectrum and thermal properties from given force constants (28 atoms): 2 s on 4 vCPUs (Intel Xeon).", "phonopy, phonon density of states from given force constants (28 atoms): 2 s on 4 vCPUs (Intel Xeon).", "phonopy, phonon dispersion from given force constants (28 atoms): 1 s on 4 vCPUs (Intel Xeon).", "Together these used 457 vCPU-hours."]}}